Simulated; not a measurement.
{"formula": "BaNdSn2S6", "space_group": "Pmc2_1", "property": "Bader charges", "method": {"name": "r²SCAN, with Bader's analysis of the density", "program": "our DFT code", "known_error": "In our tests on ten compounds of lanthanides with 4f in the core, our DFT code's charge on the lanthanide was 0.03 to 0.08 e higher than VASP's, and no other element's differed by more."}, "notes": ["Sites are numbered by element in the order of the structure's list, and are given only where an element's atoms differ by 0.05 e or more.", "A Bader charge is not an oxidation state: in a salt it's usually smaller, and in an alloy it also counts how the atoms share the space.", "Our own script averages the atoms' charges, and gives any maximum of the density on a bond between two like atoms of a non-metal or metalloid to those atoms.", "The values leave out spin–orbit coupling.", "The remaining notes are on the crystal's structure and ground state.", "Nd is calculated as trivalent, with its 4f electrons held in the core, so their moment and levels are left out. Its PAW file is pslibrary's, regenerated with an added f projector that was set by agreement with VASP.", "The ground state's values with spin–orbit coupling are our DFT code's without it, plus the changes that VASP finds in r²SCAN, since our DFT code can't add it with our PAW files that hold 4f electrons in the core."], "structure": {"cell": {"a": 4.021, "b": 20.205, "c": 12.032}, "sites": [["Ba", "2a", 0, 0.0792, 0], ["Ba", "2a", 0, 0.3644, 0.4365], ["Nd", "2a", 0, 0.1216, 0.365], ["Nd", "2a", 0, 0.4197, 0.059], ["Sn", "2a", 0, 0.2517, 0.776], ["Sn", "2b", 0.5, 0.0901, 0.6748], ["Sn", "2b", 0.5, 0.2496, 0.1852], ["Sn", "2b", 0.5, 0.4238, 0.7349], ["S", "2a", 0, 0.0149, 0.7397], ["S", "2a", 0, 0.1653, 0.6028], ["S", "2a", 0, 0.2582, 0.0645], ["S", "2a", 0, 0.4924, 0.78], ["S", "2b", 0.5, 0.043, 0.4779], ["S", "2b", 0.5, 0.1228, 0.1875], ["S", "2b", 0.5, 0.1593, 0.8472], ["S", "2b", 0.5, 0.2317, 0.3867], ["S", "2b", 0.5, 0.3181, 0.6357], ["S", "2b", 0.5, 0.3639, 0.9157], ["S", "2b", 0.5, 0.3726, 0.2206], ["S", "2b", 0.5, 0.4761, 0.539]], "relaxed_in": "r²SCAN", "starting_structure": "a measured one from the Crystallography Open Database"}, "values": {"mean_charges_e": {"Ba": 1.5, "Nd": 1.97, "Sn": 1.51, "S": -1.08}, "charges_of_unlike_sites_e": {"Sn1": 1.14, "Sn2": 1.68, "Sn3": 1.6, "Sn4": 1.64, "S1": -1.04, "S2": -1.0, "S3": -0.92, "S4": -0.98, "S5": -1.17, "S6": -1.19, "S7": -1.08, "S8": -1.11, "S9": -1.04, "S10": -1.1, "S11": -1.18, "S12": -1.21}, "mean_basin_volumes_Å3": {"Ba": 25.6, "Nd": 18.7, "Sn": 17.7, "S": 27.4}}, "ground_state": {"method": "r²SCAN", "program": "our DFT code", "energy_above_hull_meV_per_atom": 0, "magnetic_order_without_4f_moments": "none"}, "notes_on_the_results": {"notes": ["The remaining notes are on the crystal's structure and ground state.", "At its size, the gap in r²SCAN is typically 20 to 40% too narrow, by our tests, and can be under half the real one."]}, "run_times": {"this_property": ["Our DFT code, r²SCAN single point with Bader charges (40 atoms, 40 k-points): 63 s on 16 vCPUs (AMD EPYC)."]}}